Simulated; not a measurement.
{"material": "amorphous SiO₂/largely crystalline HfO₂ with an oxide layer of 75% Sc and 25% Ge", "family": "dipole layers between amorphous silica and largely crystalline hafnia", "design": {"dopant": "Ge", "codopant": "Sc", "share": 75}, "added_cations_1e14_per_cm2": {"Ge": 1.81, "Sc": 5.44}, "method": "Learned potentials made this structure. NEP89 quenched the two films, and PET-MAD relaxed them, and then, with every mass set to 25 u, melted the middle of the stack at 5000 K, held it at 3200 K for 4.5 ps, cooled it to 1400 K in 9 ps and then to 100 K, and relaxed it. r²SCAN at 500 eV (PAW, Γ point, dipole correction) then relaxed it for up to 12 steps, towards 0.12 eV/Å. Atoms tagged 0 stayed where the potentials put them, and those tagged 2 moved as one body. The undoped stacks' and crystalline oxides' values were calculated beforehand in the DFT code, with the same PAW files. A threshold shift is the vacuum step of a blank, which is the same stack with a layer of HfO₂, less this stack's.", "check_against_measurements": "This method missed its check: for six elements, differences between mean shifts were 0.32 V off, where 0.25 was allowed and predicting no change gives 0.44. That supports a large change's direction, and not its size. The other quantities are unchecked. No measured shift was compared for Ge. Measured with Sc alone, in other stacks: −0.05 V for a whole film of its oxide, with fixed charge taken out (Adachi et al., ECS Transactions 11(4), 157, 2007).", "limits": "There is no silicon channel, gate metal or fixed charge, and the layer was put at the interface by hand. The potentials have no explicit long-range electrostatics. PET-MAD's energies favour large dipoles more than r²SCAN's do, so it probably exaggerates differences between layers. The slab's free faces can set its gap. The melt's height is fixed by an assumed volume for each oxide, which the added thickness mostly repeats.", "note": "This is one small glass. Its step scatters from glass to glass by 0.6 to 1.2 V, depending on the layer, so only the mean of many is a prediction. A state's shares are as the DFT code divides it among the atoms, and another division would give other shares.", "zero_of_the_shifts": "The blank only adds HfO₂ to HfO₂, which should shift nothing, yet its vacuum step lies 0.26 ± 0.05 V from that of the stack with no layer, for an unknown cause. So the zero of these shifts is unsure by about that much, and those from the blank were mostly more negative than the measured ones. This layer's mean shift is negative from the blank and positive from the stack with no layer, so the calculation doesn't show which way it moves a threshold.", "threshold_shift_of_all_cells_V": {"mean": -0.05, "standard_error": 0.074, "cells": 128, "mean_from_the_stack_with_no_layer": 0.215}, "r2SCAN": {"vacuum_step_hafnia_less_silica_eV": -2.765, "slab_gap_eV": 3.183, "highest_filled_state_shares": {"Si": 0.03, "O": 0.95, "Hf": 0.0, "Sc": 0.02, "Ge": 0.0}, "lowest_empty_state_shares": {"Si": 0.0, "O": 0.51, "Hf": 0.26, "Sc": 0.01, "Ge": 0.21}, "threshold_shift_V": 1.292, "largest_force_left_eV_per_angstrom": 0.066, "dopants": {"Ge": {"effective_coordination_number": 4.44, "oxygen_bond_angstrom": 1.806, "share_of_its_oxygens_on_Si": 0.22, "share_of_its_oxygens_on_Hf": 0.67}, "Sc": {"effective_coordination_number": 4.4, "oxygen_bond_angstrom": 2.06, "share_of_its_oxygens_on_Si": 0.43, "share_of_its_oxygens_on_Hf": 0.52}}, "Si_O_Si_bridges": 39, "oxygens_on_one_Si": 18, "O_O_bonds": 0}, "structure_from_the_learned_potentials": {"cell_angstrom": [10.5, 10.5, 29.0], "elements": "Si Si O O O O O Si O O Si O O O Si O O O Si O O Si Si O O O O Si O O O O Si O Si O Si O Si O O O O O Si O Si Si Si O O Si Si O O O O O O Si O O O O O Si O Si Si O Si O O O O Hf O Hf Hf Hf O O O O O O Hf Hf Hf O O O Hf Hf Hf O O O O O Hf O O O O Hf Hf O O Hf O Hf O O O Hf Hf O O O Hf Hf O O Hf O Hf Hf O Hf O Hf O O O O O O O O O O O O O Sc Sc O O O Ge O O Sc O Ge O O O Sc O Sc Sc O O", "tags": "000111010100000011001001000110110001111011011111100000000101101100010110222122122112112112122112112122221111222212121212121111222122111111112222111111111111111111111", "positions_angstrom": [[7.484, 8.54, 6.292], [7.099, 0.85, 6.281], [1.597, 6.34, 5.95], [4.113, 1.861, 10.398], [5.507, 3.533, 11.899], [6.564, 9.674, 14.243], [4.735, 9.194, 8.959], [1.691, 7.75, 11.278], [6.748, 2.186, 5.415], [4.23, 9.809, 12.906], [2.865, 2.581, 6.418], [6.34, 3.605, 7.525], [8.898, 7.745, 6.339], [1.711, 3.65, 5.981], [1.023, 4.974, 6.592], [5.766, 0.5, 7.181], [7.772, 3.531, 14.1], [9.92, 2.691, 11.57], [5.43, 6.338, 6.056], [4.28, 2.982, 5.777], [1.832, 0.001, 17.746], [6.027, 9.98, 8.431], [9.657, 0.68, 8.111], [7.416, 0.411, 18.235], [5.428, 6.012, 7.671], [2.886, 7.628, 7.907], [1.308, 4.886, 8.194], [2.817, 6.58, 13.992], [1.298, 6.405, 10.485], [9.919, 5.189, 6.4], [6.748, 0.197, 9.664], [8.307, 7.504, 13.465], [6.574, 5.019, 8.308], [10.076, 2.051, 8.906], [5.82, 3.424, 5.984], [3.894, 4.396, 9.989], [3.104, 0.412, 13.297], [7.831, 2.244, 16.375], [8.502, 1.103, 17.217], [6.456, 7.503, 5.626], [9.089, 10.394, 12.569], [10.029, 4.587, 9.879], [7.07, 8.876, 7.841], [3.519, 5.189, 16.515], [5.211, 4.791, 10.913], [6.479, 4.855, 9.881], [0.046, 3.031, 10.107], [7.172, 3.529, 15.617], [5.857, 10.015, 12.818], [3.097, 2.569, 8.017], [2.08, 8.963, 5.821], [1.762, 10.338, 6.651], [2.645, 7.499, 6.302], [8.332, 1.097, 7.301], [2.472, 10.2, 8.095], [7.482, 9.965, 5.481], [10.321, 6.966, 8.351], [2.575, 8.684, 10.309], [4.007, 6.961, 5.613], [0.481, 5.762, 9.276], [2.761, 0.273, 14.872], [2.395, 1.121, 5.897], [9.44, 10.085, 9.278], [1.672, 2.964, 10.22], [0.201, 0.15, 6.981], [9.241, 6.435, 7.229], [7.943, 5.784, 7.921], [4.877, 2.067, 11.84], [3.154, 8.936, 8.829], [3.741, 1.866, 12.995], [3.173, 2.961, 9.605], [5.884, 4.93, 5.328], [5.528, 4.148, 21.655], [5.53, 7.649, 21.649], [8.056, 0.655, 21.849], [7.76, 5.434, 18.334], [8.053, 7.653, 21.846], [4.271, 0.648, 23.232], [5.781, 0.712, 19.444], [9.521, 4.151, 23.244], [2.801, 7.645, 21.839], [6.59, 6.147, 14.802], [1.612, 9.377, 20.014], [0.281, 0.661, 21.651], [1.557, 7.758, 18.143], [1.254, 5.893, 19.969], [4.273, 4.146, 23.238], [1.527, 4.691, 15.421], [1.189, 0.871, 15.8], [5.561, 2.4, 23.612], [8.819, 10.243, 16.39], [0.277, 4.149, 21.661], [9.522, 7.652, 23.233], [5.401, 7.669, 19.472], [0.475, 4.094, 19.33], [3.122, 2.394, 23.667], [9.671, 9.48, 19.113], [1.7, 6.715, 15.197], [0.313, 9.403, 23.595], [5.241, 6.116, 11.796], [1.69, 9.399, 22.128], [0.279, 7.647, 21.651], [2.805, 0.652, 21.842], [3.123, 9.396, 23.653], [10.251, 4.746, 14.376], [0.517, 0.542, 19.372], [5.044, 4.113, 19.625], [6.689, 5.911, 20.038], [8.372, 5.907, 23.666], [9.525, 0.653, 23.236], [5.532, 0.659, 21.653], [1.686, 2.399, 22.141], [5.866, 4.669, 17.948], [5.561, 9.4, 23.6], [6.572, 7.403, 17.776], [6.938, 5.901, 22.138], [9.565, 3.099, 13.461], [8.053, 4.152, 21.858], [8.675, 7.795, 16.119], [3.123, 5.902, 23.664], [2.742, 5.939, 18.225], [6.94, 9.403, 22.136], [10.454, 1.911, 14.674], [0.21, 9.722, 14.562], [8.172, 8.758, 17.798], [4.694, 1.846, 18.289], [4.27, 7.646, 23.228], [1.685, 5.896, 22.14], [8.374, 9.402, 23.664], [0.177, 7.735, 19.593], [0.312, 5.903, 23.612], [6.937, 2.403, 22.143], [6.47, 2.5, 20.078], [7.99, 4.764, 16.412], [6.727, 9.22, 19.941], [1.725, 0.308, 12.43], [0.323, 8.522, 11.723], [2.734, 4.94, 13.853], [9.075, 4.198, 19.123], [3.953, 7.699, 17.736], [8.374, 2.401, 23.672], [5.561, 5.9, 23.604], [0.313, 2.398, 23.615], [2.802, 4.148, 21.855], [4.113, 6.084, 19.769], [8.129, 9.883, 10.711], [4.039, 3.136, 16.873], [4.29, 7.137, 14.464], [6.078, 1.02, 12.223], [5.583, 3.433, 15.648], [0.271, 9.909, 12.807], [3.216, 3.965, 18.8], [9.964, 1.504, 17.887], [5.177, 6.381, 16.106], [9.05, 7.04, 18.71], [2.801, 9.086, 18.385], [4.244, 9.582, 19.313], [2.151, 2.697, 16.089], [1.239, 2.326, 19.945], [6.143, 7.214, 13.122], [0.993, 4.911, 17.536], [8.602, 6.199, 14.885], [8.538, 9.239, 14.479], [6.504, 8.901, 11.827], [2.461, 7.376, 12.632]]}, "structure_after_r2SCAN": {"cell_angstrom": [10.5, 10.5, 29.0], "elements": "Si Si O O O O O Si O O Si O O O Si O O O Si O O Si Si O O O O Si O O O O Si O Si O Si O Si O O O O O Si O Si Si Si O O Si Si O O O O O O Si O O O O O Si O Si Si O Si O O O O Hf O Hf Hf Hf O O O O O O Hf Hf Hf O O O Hf Hf Hf O O O O O Hf O O O O Hf Hf O O Hf O Hf O O O Hf Hf O O O Hf Hf O O Hf O Hf Hf O Hf O Hf O O O O O O O O O O O O O Sc Sc O O O Ge O O Sc O Ge O O O Sc O Sc Sc O O", "tags": "000111010100000011001001000110110001111011011111100000000101101100010110222122122112112112122112112122221111222212121212121111222122111111112222111111111111111111111", "positions_angstrom": [[7.484, 8.54, 6.292], [7.099, 0.85, 6.281], [1.597, 6.34, 5.95], [4.02, 1.865, 10.41], [5.292, 3.613, 11.906], [6.391, 9.612, 14.102], [4.735, 9.194, 8.959], [1.599, 7.757, 11.22], [6.748, 2.186, 5.415], [4.122, 9.765, 12.744], [2.865, 2.581, 6.418], [6.34, 3.605, 7.525], [8.898, 7.745, 6.339], [1.711, 3.65, 5.981], [1.023, 4.974, 6.592], [5.766, 0.5, 7.181], [7.386, 3.062, 13.879], [9.852, 2.586, 11.489], [5.43, 6.338, 6.056], [4.28, 2.982, 5.777], [1.202, -0.259, 17.514], [6.027, 9.98, 8.431], [9.657, 0.68, 8.111], [6.699, -0.0, 17.853], [5.428, 6.012, 7.671], [2.886, 7.628, 7.907], [1.308, 4.886, 8.194], [2.512, 6.449, 13.912], [1.295, 6.372, 10.479], [9.919, 5.189, 6.4], [6.755, 0.216, 9.65], [8.115, 7.43, 13.238], [6.574, 5.019, 8.308], [10.076, 2.051, 8.906], [5.82, 3.424, 5.984], [3.83, 4.398, 9.862], [2.997, 0.331, 13.223], [7.165, 1.997, 16.258], [7.874, 0.818, 17.037], [6.456, 7.503, 5.626], [8.973, 10.451, 12.474], [9.999, 4.586, 9.877], [7.07, 8.876, 7.841], [3.118, 4.86, 16.232], [5.086, 4.814, 10.817], [6.435, 4.841, 9.888], [0.02, 3.034, 10.086], [6.749, 3.261, 15.335], [5.748, 10.024, 12.667], [3.097, 2.569, 8.017], [2.08, 8.963, 5.821], [1.762, 10.338, 6.651], [2.645, 7.499, 6.302], [8.332, 1.097, 7.301], [2.472, 10.2, 8.095], [7.482, 9.965, 5.481], [10.321, 6.966, 8.351], [2.551, 8.679, 10.31], [4.007, 6.961, 5.613], [0.467, 5.746, 9.268], [2.648, 0.075, 14.786], [2.395, 1.121, 5.897], [9.452, 10.071, 9.26], [1.633, 2.98, 10.232], [0.201, 0.15, 6.981], [9.241, 6.435, 7.229], [7.943, 5.784, 7.921], [4.741, 2.11, 11.851], [3.154, 8.936, 8.829], [3.619, 1.812, 13.011], [3.111, 2.959, 9.579], [5.884, 4.93, 5.328], [4.884, 3.783, 21.355], [4.886, 7.284, 21.349], [7.412, 0.29, 21.549], [7.206, 5.082, 18.116], [7.409, 7.288, 21.546], [3.628, 0.283, 22.932], [5.141, 0.357, 19.156], [8.877, 3.786, 22.944], [2.158, 7.28, 21.54], [6.368, 5.822, 14.226], [0.989, 9.027, 19.731], [-0.363, 0.296, 21.351], [0.909, 7.475, 17.825], [0.685, 5.554, 19.642], [3.629, 3.781, 22.938], [1.14, 4.398, 15.076], [0.941, 0.556, 15.572], [4.918, 2.035, 23.312], [8.424, 10.035, 16.223], [-0.367, 3.784, 21.361], [8.878, 7.287, 22.933], [4.793, 7.342, 19.138], [0.034, 3.748, 18.941], [2.478, 2.029, 23.367], [9.049, 9.125, 18.86], [1.39, 6.459, 15.135], [-0.331, 9.038, 23.295], [4.969, 6.212, 11.564], [1.046, 9.034, 21.828], [-0.365, 7.282, 21.351], [2.162, 0.286, 21.542], [2.479, 9.031, 23.353], [9.833, 4.43, 14.109], [-0.161, 0.229, 19.148], [4.395, 3.738, 19.32], [6.084, 5.557, 19.75], [7.728, 5.542, 23.366], [8.881, 0.287, 22.936], [4.888, 0.294, 21.353], [1.042, 2.034, 21.841], [5.339, 4.206, 17.689], [4.917, 9.034, 23.3], [5.99, 7.008, 17.459], [6.294, 5.536, 21.838], [9.203, 2.684, 13.306], [7.409, 3.787, 21.558], [8.22, 7.572, 15.856], [2.479, 5.536, 23.364], [2.184, 5.697, 17.806], [6.296, 9.038, 21.836], [10.057, 1.644, 14.669], [0.052, 9.512, 14.398], [7.574, 8.441, 17.514], [4.085, 1.587, 18.05], [3.626, 7.281, 22.928], [1.041, 5.531, 21.84], [7.73, 9.037, 23.364], [-0.436, 7.36, 19.278], [-0.332, 5.538, 23.312], [6.294, 2.037, 21.843], [5.875, 2.127, 19.795], [7.431, 4.572, 16.115], [6.112, 8.867, 19.652], [1.578, 0.294, 12.408], [0.176, 8.528, 11.522], [2.333, 4.853, 13.545], [8.624, 3.953, 18.828], [3.314, 7.513, 17.574], [7.73, 2.036, 23.372], [4.917, 5.535, 23.304], [-0.33, 2.033, 23.315], [2.158, 3.782, 21.555], [3.547, 5.724, 19.383], [8.101, 9.778, 10.606], [3.604, 2.862, 16.568], [4.035, 6.834, 14.381], [5.954, 1.064, 12.191], [5.15, 3.45, 15.271], [0.126, 9.852, 12.658], [2.562, 3.664, 18.456], [9.157, 1.302, 17.937], [5.015, 5.598, 15.65], [8.425, 6.717, 18.414], [2.158, 8.805, 18.193], [3.609, 9.349, 19.109], [1.796, 2.462, 15.753], [0.696, 1.969, 19.68], [5.832, 7.236, 12.938], [0.472, 4.614, 17.138], [8.301, 6.002, 14.546], [8.329, 9.08, 14.329], [6.4, 8.922, 11.68], [2.198, 7.472, 12.69]]}, "run_times": ["melt and quench of 2 cells with the learned potential PET-MAD, 64 runs (165 atoms): 1,991 to 5,880 s each on 4 vCPUs (AMD EPYC, Intel Xeon).", "r²SCAN relaxation, 128 runs (165 atoms): 129 to 1,307 s each on 16 vCPUs (AMD EPYC, Intel Xeon).", "HSE06 single point, 4 runs (165 atoms): 437 to 1,139 s each on 16 vCPUs (AMD EPYC, Intel Xeon)."]}